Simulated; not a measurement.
{"formula": "TaRhS4", "space_group": "Pmn2_1", "property": "relaxed structure and formation energy", "method": {"name": "r²SCAN+rVV10", "program": "dft", "known_error": "On layered crystals in our tests, it missed measured formation enthalpies by 0.08 eV per atom and volumes by 1.9% on average. Its competing phases and elements may have used one too. Put on one zero, their energies agreed within 0.13 meV per atom in nine of ten, but about one magnetic run in fifty ended in another state."}, "notes": ["A learned potential took the relaxation's first steps, and DFT finished it. No distortion of lower symmetry was looked for, except any that an order of spins or orbitals brings, so the crystal may be unstable against one.", "The values with spin–orbit coupling rest on a further run, with no atom moved. All the others leave it out.", "The hull is built from a list of measured and predicted phases of these elements, in the same method. Most of those were relaxed by a learned potential and then loosely by DFT, which in a few left the potential's cell as it was.", "In our tests the cohesive energies of 22 transition metals missed by 0.4 eV per atom on average, and a compound carries its elements' errors in proportion.", "A label such as Rh1 counts that element's sites, in the structure's order.", "The formation energy is relative to fcc Rh, bcc Ta and orthorhombic S₈.", "Our list of phases has no other structure of this formula, so none was compared."], "caution": "Some of these results are doubtful; see the notes after them.", "structure": {"cell": {"a": 3.447, "b": 11.398, "c": 11.79}, "sites": [["Rh", "2a", 0, 0.0347, 0], ["Rh", "2a", 0, 0.2357, 0.498], ["Ta", "2a", 0, 0.5527, 1.001], ["Ta", "2a", 0, 0.7535, 0.4986], ["S", "2a", 0, 0.057, 0.3955], ["S", "2a", 0, 0.1907, 0.8635], ["S", "2a", 0, 0.3528, 0.1108], ["S", "2a", 0, 0.3907, 0.636], ["S", "2a", 0, 0.5535, 0.3899], ["S", "2a", 0, 0.7018, 0.8675], ["S", "2a", 0, 0.8563, 0.102], ["S", "2a", 0, 0.9039, 0.6311]], "relaxed_in": "r²SCAN+rVV10", "before_relaxation": {"source": "a guess, made by putting other elements into another crystal's structure, and relaxing or resizing it with learned potentials", "space_group": "Pmn2_1", "cell": {"a": 3.474, "b": 11.397, "c": 12.791}, "sites": [["Rh", "2a", 0, 0.0281, 0], ["Rh", "2a", 0, 0.2428, 0.4907], ["Ta", "2a", 0, 0.548, 0.9944], ["Ta", "2a", 0, 0.7626, 0.4974], ["S", "2a", 0, 0.0603, 0.4029], ["S", "2a", 0, 0.1854, 0.8725], ["S", "2a", 0, 0.3456, 0.0986], ["S", "2a", 0, 0.3995, 0.6191], ["S", "2a", 0, 0.56, 0.3933], ["S", "2a", 0, 0.6967, 0.87], ["S", "2a", 0, 0.8457, 0.088], ["S", "2a", 0, 0.9118, 0.6212]]}}, "values": {"formation_energy_eV_per_atom": -0.945, "energy_above_hull_meV_per_atom": 0, "cohesive_energy_eV_per_atom": 5.36, "band_gap_eV": 0.52, "gap_is_direct": false, "least_direct_gap_eV": 0.58, "density_g_per_cm3": 5.91, "volume_Å3_per_atom": 19.3, "magnetic_order": "none", "formation_energy_with_spin_orbit_eV_per_atom": -0.943, "band_gap_with_spin_orbit_eV": 0.52, "least_direct_gap_with_spin_orbit_eV": 0.58, "dimensions_of_bonding": 2, "is_polar": true, "nearest_neighbours_Å": {"Ta–S": 2.32, "Rh–S": 2.36}, "neighbours": {"Rh1 and Rh2": "6 S at 2.36 to 2.42 Å and 2 Ta at 2.97 Å [RhS₆ octahedron, angles 83 to 102°]", "Ta1 and Ta2": "6 S at 2.32 to 2.62 Å and 2 Rh at 2.97 Å [TaS₆ octahedron, uneven bonds, angles 81 to 104°]", "S1 and S7": "3 Rh at 2.36 to 2.37 Å", "S2 and S4": "1 Rh at 2.40 Å and 2 Ta at 2.43 Å", "S3 and S5": "3 Ta at 2.48 to 2.62 Å", "S6 and S8": "1 Ta at 2.32 Å and 2 Rh at 2.42 Å"}, "shortest_distances_of_other_pairs_Å": {"Rh–Rh": 3.45, "Ta–Ta": 3.45}, "lowest_mixture_of_other_formulas": [{"formula": "RhS2", "space_group": "Pnma", "share_of_atoms": 0.5, "formation_energy_eV_per_atom": -0.588, "structure_is_by_analogy": true}, {"formula": "TaS2", "space_group": "P6_3/mmc", "share_of_atoms": 0.5, "formation_energy_eV_per_atom": -1.209, "structure_is_from": "the Materials Project"}], "energy_above_that_mixture_meV_per_atom": -47}, "notes_on_the_results": {"notes": ["With a gap as narrow as this crystal's, r²SCAN+rVV10 can put the wrong valley lowest, as it does in Ge.", "Through its 6 S, each Rh shares edges with 4 Rh and 2 Ta. Through its 6 S, each Ta shares edges with 2 Rh and 4 Ta.", "The strongest bonds, judged by their lengths, form layers, and the shortest contact between those is S–S at 3.51 Å.", "No moments survive from a start with parallel spins.", "The band gap is indirect, from a point near k = (0.06, 0.49, 0.4) to Γ. The least direct gap lies at the zone-boundary point k = (0, 0.5, 0). Here k is in the reciprocal axes of the conventional cell.", "At its size, the gap in r²SCAN+rVV10 is typically 20 to 40% too narrow, by our tests, and can be under half the real one."]}, "run_times": {"relaxation_and_ground_state": ["The learned potential PET-MAD, first guess at the structure, which DFT may not use (24 atoms): 14 s on 4 vCPUs (Intel Xeon).", "r²SCAN+rVV10 single point, 2 runs (24 atoms): 18 s (24 k-points, spin-polarised) and 19 s (96 k-points) on 16 vCPUs (AMD EPYC).", "r²SCAN+rVV10 single point (24 atoms, 32 k-points): 30 s on 4 vCPUs (AMD EPYC).", "r²SCAN+rVV10 relaxation, 2 runs (24 atoms): 34 s (40 k-points, 8 steps) and 40 s (96 k-points, 2 steps) on 16 vCPUs.", "r²SCAN+rVV10 single point with band energies, 3 runs (24 atoms, 48 k-points): from 17 s (bands at 17 k-points) to 31 s (bands at 62 k-points) on 16 vCPUs (AMD EPYC), summing to 70 s.", "r²SCAN+rVV10+SOC single point with band energies (24 atoms, 32 k-points, bands at 12 k-points): 43 s on 16 vCPUs (AMD EPYC).", "Together these used 63 vCPU-minutes."]}}